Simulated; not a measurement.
{"formula": "SnBF4", "space_group": "P2_1/c", "property": "plasma frequency and Fermi velocity", "method": {"name": "r²SCAN", "program": "The DFT code and BoltzTraP2 26.3.1", "known_error": "In our tests on 28 metals, its plasma frequencies missed the measured ones by 13% in the median and were mostly too high, most of all in the magnets Fe and FeSn, at 1.7 and 2.6 times the measured."}, "notes": ["The remaining notes are on the crystal's structure and ground state.", "The ground state's two gaps alone don't show whether spin–orbit coupling has inverted the bands."], "caution": "Some of these results are doubtful; see the notes after them.", "structure": {"cell": {"a": 6.702, "b": 5.687, "c": 8.822, "beta": 108.41}, "sites": [["Sn", "4e", -0.0014, 0.0643, 0.172], ["B", "4e", 0.3788, 0.52, 0.1507], ["F", "4e", 0.278, 0.1783, 0.5681], ["F", "4e", 0.2906, 0.7783, 0.5648], ["F", "4e", 0.3406, 0.526, 0.3015], ["F", "4e", 0.4066, 0.0133, 0.3229]], "relaxed_in": "r²SCAN", "starting_structure": "a calculated one from the Alexandria database"}, "values": {"plasma_frequency_eV": null, "rms_fermi_velocity_1e5_m_per_s": null, "resistivity_times_mean_free_path_1e-16_ohm_m2": null}, "ground_state": {"method": "r²SCAN", "program": "dft", "energy_above_hull_meV_per_atom": 78, "magnetic_order": "none"}, "notes_on_the_results": {"notes": ["The sums over the Fermi surface are at 300 K, without spin–orbit coupling. The plasma frequency is Drude's, unscreened. All electrons are taken to have one mean free path λ, which isn't calculated. Correlations that make electrons heavier are left out. The figures below failed a check, so they are only a guide, and aren't given as values.", "The plasma frequency is 0.63 eV along b, 0.63 along c and 0.10 normal to the bc plane, with a root mean square of 0.52. The root-mean-square velocity is 3.57 × 10⁵ m/s. On their own k-mesh, these sums have 0.011 states per eV and atom at the Fermi level.", "The resistivity times λ is 462 × 10⁻¹⁶ Ω m² along c, 540 along b and 16000 normal to the bc plane, with a harmonic mean of 735. A product of over 999 isn't given as a value, since it is only rough, and the k-mesh's noise can make it far too low.", "With under 0.02 states per eV and atom at the Fermi level the sums are unsure, since the k-meshes may miss or misjudge such small pockets of carriers. The valence and conduction bands overlap by next to nothing, if at all, so the number of carriers depends strongly on the temperature.", "These figures aren't settled: between the two densest k-meshes that were used, the lowest, the middle and the highest plasma frequency differ by 0.08, 0.12 and 0.12 eV, and their root mean square by 19%.", "A plasma frequency under 0.2 eV may be mostly the k-mesh's noise.", "These figures fail our check of the slopes at some points, where the interpolated ones are about 6% too shallow.", "The remaining notes are on the crystal's structure and ground state.", "The crystal's relaxation moved far from the starting structure.", "The ground state's bands, in r²SCAN, touch or overlap only slightly, and that functional can close a real gap."]}, "run_times": {"this_property": ["r²SCAN single point with band energies, 17 runs (24 atoms, 72 k-points): from 16 s (bands at 193 k-points) to 98 s (bands at 1,741 k-points) on 16 vCPUs (Intel Xeon), summing to 16 min.", "BoltzTraP2, band interpolation and Boltzmann transport, 4 runs (24 atoms, 3 bands): from 2 s (74 irreducible k-points) to 7 s (1,328 irreducible k-points) on 4 vCPUs (Intel Xeon), summing to 15 s.", "BoltzTraP2, band interpolation and Boltzmann transport, 2 runs (24 atoms, 3 bands): 29 s (3,624 irreducible k-points) and 5.0 min (10,447 irreducible k-points) on 32 vCPUs (AMD EPYC).", "Together these used 7.3 vCPU-hours."]}}